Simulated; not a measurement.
{"formula": "Bi3MnO6", "space_group": "Cmc2_1", "property": "a calculation that gave no result", "of": {"calculation": "magnetocrystalline anisotropy", "settings": {"functional": "r2SCAN", "self-consistent": false}}, "method": {"name": "magnetocrystalline anisotropy, for the crystal as relaxed in r²SCAN+U (U = 1.7 eV on Mn)", "program": "dft"}, "notes": ["The remaining notes are on the crystal's structure and ground state.", "In our tests on oxides, the gap in r²SCAN with a U missed measured ones by 0.5 eV on average, and was about as often too wide as too narrow.", "r²SCAN+U can choose the wrong magnetic order, or give one to a crystal that really has none."], "caution": "The crystal's structure or ground state is in some doubt; see the notes after the results.", "structure": {"cell": {"a": 9.626, "b": 11.362, "c": 5.462}, "sites": [["Bi", "4a", 0, 0.101, 0], ["Bi", "8b", 0.2073, 0.3711, 0.017], ["Mn", "4a", 0, 0.3746, 0.5066], ["O", "4a", 0, 0.2842, 0.7898], ["O", "4a", 0, 0.4724, 0.2079], ["O", "8b", 0.1408, 0.0238, 0.7382], ["O", "8b", 0.1666, 0.2852, 0.367]], "relaxed_in": "r²SCAN+U (U = 1.7 eV on Mn)", "starting_structure": "a calculated one from the Alexandria database"}, "ground_state": {"method": "r²SCAN+U", "program": "dft", "energy_above_hull_meV_per_atom": 75, "magnetic_order": "ferromagnetic", "kind_of_order_is_decided_in_this_method": false}, "notes_on_the_results": {"notes": ["The anisotropy is not settled, since the spins' response to spin–orbit coupling comes out unstable in second variation. Self-consistent runs, which don't need that response, weren't made. An unstable response may be the method's fault, or the calculated collinear order may be no minimum.", "The remaining notes are on the crystal's structure and ground state.", "The magnetic order is undecided, since the lowest states are too close to rank with confidence.", "The gap depends on the order: in r²SCAN+U and on the same k-points, another state, with opposed spins and no net moment, has a gap that is 0.18 eV wider."]}, "run_times": {"this_calculation": ["r²SCAN single point with force-theorem magnetic anisotropy, stopped by an error, 3 runs (20 atoms, 54 k-points, spin-polarised): 65 to 98 s each on 16 vCPUs (AMD EPYC), summing to 4.0 min.", "r²SCAN single point (20 atoms, 54 k-points, spin-polarised): 96 s on 4 vCPUs (AMD EPYC).", "pymatgen, Ewald sums of magnetic dipoles: 1 s on 4 vCPUs (Intel Xeon).", "Together these used 70 vCPU-minutes."]}}